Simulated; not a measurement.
{"formula": "HgNiPaSe3", "space_group": "P-1", "property": "magnetic ordering temperature, exchange couplings and magnons", "method": {"name": "r²SCAN linear response, with a classical Monte Carlo", "program": "The DFT code and UppASD 6.0.2"}, "notes": ["The spins are turned slightly, with all the electrons free to relax, and the energy is mapped on E = −Σ J e·e over pairs of unit vectors, so a positive J favours parallel spins.", "The Curie–Weiss temperature is much rougher than an ordering temperature, and can have the wrong sign where couplings compete.", "A coupling's neighbours are the number of such pairs that an atom of its first site has, on average.", "With the same couplings, quantum spins S would have mean-field and Curie–Weiss temperatures (S + 1)/S times as large as these classical ones.", "The values leave out spin–orbit coupling.", "The remaining notes are on the crystal's structure and ground state.", "Few compounds of Pa have been made, so a missing competing phase is likelier than usual.", "r²SCAN's large moments can open a gap in a chalcogenide or pnictide of Fe, Co or Ni that is really a metal, as FeSe is, though a real gap may also be over twice as wide.", "r²SCAN+rVV10 can choose the wrong magnetic order, or give one to a crystal that really has none."], "caution": "Some of these results are doubtful; see the notes after them.", "values": {"neel_temperature_K": null, "mean_field_temperature_K": 464, "curie_weiss_temperature_K": 212, "model_keeps_the_order": true, "magnon_bandwidth_meV": 557, "fastest_magnon_speed_km_per_s": 53, "slowest_magnon_speed_km_per_s": 6.4, "mean_spins_with_what_they_induce_μB": {"Ni": 0.75}, "chief_couplings": [{"pair": "Ni–Ni", "distance_Å": 2.47, "neighbours": 1, "spins": "parallel", "J_meV": 86.8}, {"pair": "Ni–Ni", "distance_Å": 2.81, "neighbours": 1, "spins": "opposed", "J_meV": -12.5}, {"pair": "Ni–Ni", "distance_Å": 3.97, "neighbours": 2, "spins": "opposed", "J_meV": -6.4}, {"pair": "Ni–Ni", "distance_Å": 5.98, "neighbours": 1, "spins": "opposed", "J_meV": -6.4}, {"pair": "Ni–Ni", "distance_Å": 8.92, "neighbours": 1, "spins": "parallel", "J_meV": 0.27}, {"pair": "Ni–Ni", "distance_Å": 10.35, "neighbours": 2, "spins": "opposed", "J_meV": -0.38}]}, "structure": {"cell": {"a": 3.97, "b": 9.58, "c": 9.731, "alpha": 65.58, "beta": 89.46, "gamma": 89.69}, "sites": [["Hg", "2i", 0.2402, 0.2374, 0.2881], ["Ni", "2i", 0.2223, 0.5843, 0.4192], ["Pa", "2i", 0.2523, 0.1713, 0.811], ["Se", "2i", 0.2454, 0.8525, 0.3739], ["Se", "2i", 0.2521, 0.8438, 0.9742], ["Se", "2i", 0.2673, 0.4818, 0.6869]], "relaxed_in": "r²SCAN+rVV10", "starting_structure": "a calculated one from the Alexandria database"}, "ground_state": {"method": "r²SCAN+rVV10", "program": "dft", "energy_above_hull_meV_per_atom": 103, "magnetic_order": "antiferromagnetic"}, "notes_on_the_results": {"notes": ["In this calculation it is an insulator, with a gap of 0.33 eV. That is judged on a k-mesh, between whose points so narrow a gap may close.", "All of one atom's couplings add up to: Ni +120 meV. In such a sum each counts as positive where it favours this order. The model fades them out between 7 and 14 Å, and each sum is of the faded ones, though the chief couplings are given whole. In the model, parallel spins lie 32 meV per spin above this order, with the structure held.", "In the model this order is stable against every small turn, so no spiral, canting or other order lies lower.", "In a classical Monte Carlo (UppASD) it orders at 53 K, against 464 K in mean field. Its couplings of over a twentieth of the strongest join the spins only into chains. The Monte Carlo's figure then rests on what little holds the order together, and on the shape of the sample that was simulated, so it isn't given as a value. Whether and where the real crystal orders would also depend on quantum fluctuations and on the anisotropy, which is left out.", "The magnons are from linear spin-wave theory without anisotropy. The highest magnons lie above this calculation's gap of about 0.33 eV, though the theory assumes that they lie far below the electrons' own excitations. So their bandwidth may be far too high.", "The response is on a k-mesh of 48 points, with a smearing of 0.05 eV.", "For Cr, Mn, Fe and Ni, r²SCAN's couplings are usually too strong (judging by Alaei et al., arXiv:2504.15764). Classical spins order too low, which partly hides that in the temperature.", "The remaining notes are on the crystal's structure and ground state.", "The crystal's relaxation began in space group P2_1/m with 12 atoms in the primitive cell, and didn't keep that symmetry.", "Against the structure on which the magnetic orders were first compared, the lowest one's relaxation strains the crystal by up to 1.6% and shifts atoms by up to 0.11 Å.", "The ground state's band edges weren't searched for again with spin–orbit coupling, so its gap with that may be too wide."]}, "run_times": {"this_property": ["r²SCAN single point (24 atoms, 24 k-points, spin-polarised, light settings): 13 s on 16 vCPUs (AMD EPYC).", "r²SCAN single point with exchange couplings (24 atoms, 48 k-points, spin-polarised): 6.0 min on 16 vCPUs (Intel Xeon).", "UppASD, classical Heisenberg Monte Carlo temperature scan with the model's ground state and spin waves (4 spins and 146 couplings per cell, supercells of some thousands of spins): 3.3 min on 2 vCPUs (AMD EPYC).", "Together these used 1.8 vCPU-hours."]}}